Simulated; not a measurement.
{"formula": "KCuPdS5", "space_group": "P2_1/m", "property": "spin–orbit splittings at the band edges", "method": {"name": "r²SCAN with spin–orbit coupling", "program": "dft", "known_error": "In our tests on 11 semiconductors with no atom heavier than tellurium, r²SCAN's split-off energies were typically 5% under the measured ones (in Carrier and Wei, arXiv:cond-mat/0403409), while its gaps are usually too narrow, and its spin splittings have had only one test against measurement (Sakano et al., arXiv:1205.3005)."}, "notes": ["The bands, and so the gap, were made self-consistent with spin–orbit coupling, with no atom moved.", "The crystal has an inversion, which with time reversal keeps every level twofold, so no band's spins are split.", "Coordinates of k are in the reciprocal axes of the conventional cell.", "The remaining notes are on the crystal's structure and ground state.", "r²SCAN puts Cu's and Ag's filled d levels too high, so such a compound's gap is typically 0.6 to 1.1 eV too narrow, and can close."], "structure": {"cell": {"a": 6.048, "b": 6.785, "c": 8.518, "beta": 102.07}, "sites": [["K", "2e", 0.2261, 0.25, 0.4486], ["Cu", "2e", 0.4097, 0.25, 0.8894], ["Pd", "2a", 0, 0, 0], ["S", "2e", 0.5629, 0.25, 0.1601], ["S", "2e", 0.7709, 0.25, 0.6098], ["S", "2e", 0.7768, 0.25, 0.8504], ["S", "4f", 0.2063, 0.5158, 0.7935]], "relaxed_in": "r²SCAN", "starting_structure": "a guess, made by putting other elements into another crystal's structure, and relaxing or resizing it with learned potentials"}, "values": {"r²SCAN_gap_without_the_coupling_eV": 1.26, "r²SCAN_gap_with_the_coupling_eV": 1.25, "valence_top_at": "near k = (0.5, 0.38, 0)", "conduction_bottom_at": "near k = (0.5, 0.4, −0.5)", "valence_spin_splitting_meV": 0, "valence_spin_splitting_coefficient_α_eV_Å": 0, "conduction_spin_splitting_meV": 0, "conduction_spin_splitting_coefficient_α_eV_Å": 0}, "ground_state": {"method": "r²SCAN", "program": "dft", "energy_above_hull_meV_per_atom": 0, "magnetic_order": "none"}, "notes_on_the_results": {"notes": ["Without the coupling, neither edge is a threefold level that lies clear of the other bands, so no split-off energy is given."]}, "run_times": {"this_property": ["r²SCAN+SOC single point with band energies (16 atoms, 30 k-points, with a search for the band edges over many further k-points): 9 s on 16 vCPUs (AMD EPYC)."]}}